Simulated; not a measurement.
{"formula": "Cs3PuS3", "space_group": "P-1", "property": "Bader charges", "method": {"name": "r²SCAN+rVV10, with Bader's analysis of the density", "program": "our DFT code", "known_error": "In our tests on over 100 crystals, our DFT code's and VASP's mean charges of an element differed by 0.01 e in the median, and by about 0.3 e at most, in perchlorates, where our DFT code's match a calculation with all the electrons."}, "notes": ["A Bader charge is not an oxidation state: in a salt it's usually smaller, and in an alloy it also counts how the atoms share the space.", "Our own script averages the atoms' charges, and gives any maximum of the density on a bond between two like atoms of a non-metal or metalloid to those atoms.", "The values leave out spin–orbit coupling.", "The remaining notes are on the crystal's structure and ground state.", "A partly filled 5f shell has several states in r²SCAN, and a calculation can end in one that is up to 0.1 eV per atom above the lowest, with another gap and another ranking of the magnetic orders. An order of the 5f electrons can distort a crystal far more here than it really does: in our tests it strained a cubic one by 3.5%.", "r²SCAN puts the filled 5f levels of plutonium too high and the empty ones too low, so the real gap may be much wider than r²SCAN's.", "With spin–orbit coupling a gap in r²SCAN+rVV10 is usually too narrow, so it needn't be nearer the real one than the gap without.", "r²SCAN+rVV10 can choose the wrong magnetic order, or give one to a crystal that really has none."], "caution": "The crystal's structure or ground state is in some doubt; see the notes after the results.", "values": {"mean_charges_e": {"Cs": 0.79, "Pu": 1.66, "S": -1.34}, "mean_basin_volumes_Å3": {"Cs": 41.2, "Pu": 25.9, "S": 41.9}}, "structure": {"cell": {"a": 8.484, "b": 8.5, "c": 8.668, "alpha": 95.54, "beta": 112.82, "gamma": 96.18}, "sites": [["Cs", "2i", 0.1343, 0.3636, 0.1188], ["Cs", "2i", 0.2388, 0.9956, 0.7409], ["Cs", "2i", 0.3187, 0.5033, 0.6737], ["Pu", "2i", 0.3228, 0.8615, 0.3124], ["S", "2i", 0.0485, 0.7212, 0.338], ["S", "2i", 0.3411, 0.7269, 0.0381], ["S", "2i", 0.4031, 0.1833, 0.4169]], "relaxed_in": "r²SCAN+rVV10", "starting_structure": "a calculated one from the Alexandria database"}, "ground_state": {"method": "r²SCAN+rVV10", "program": "our DFT code", "energy_above_hull_meV_per_atom": 99, "magnetic_order": "antiferromagnetic", "kind_of_order_is_decided_in_this_method": false}, "notes_on_the_results": {"notes": ["The basins leave out 3% of the cell, where the density is under 0.001 electrons per bohr³.", "The remaining notes are on the crystal's structure and ground state.", "The crystal's relaxation began in space group C2/m with 14 atoms in the primitive cell, and didn't keep that symmetry.", "The ground state's moments on plutonium are the spins alone, without the orbital moments that spin–orbit coupling brings. The real moments on plutonium, and their order, may be quite different, or they may vanish.", "The magnetic order is undecided, since the lowest states are too close to rank with confidence."]}, "run_times": {"this_property": ["Our DFT code, r²SCAN+rVV10 single point with Bader charges (28 atoms, 40 k-points, spin-polarised): 4.3 min on 16 vCPUs (Intel Xeon)."]}}